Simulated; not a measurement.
{"material": "amorphous B₄₀H₄₀C₂₀ at 1.297 g/cm³", "family": "covalent amorphous films", "design": {"base": "B", "second": "H", "second_percent": 40, "third": "C", "third_percent": 20, "fourth": null, "fourth_percent": 0, "packing": 62}, "nominal_atomic_percent": {"B": 40.0, "C": 20.0, "H": 40.0}, "method": "One cell of this glass, which learned potentials quenched from the melt and DFT then relaxed. One cell's values scatter about the glass's. Springs hindered gas molecules from forming while it was hot, and where there is Si they also hinder any O from bonding to C or H. The density is an input. So fast a quench leaves far more dangling bonds than a real film has, and the composition may really crystallise or unmix. VASP then calculated the cells in r²SCAN+rVV10 at one k-point, without spin. A cell counts as relaxed if no force is over 0.15 eV/Å. A learned potential proposes how the ions follow a strain or a field, and directions in which it slides are pinned. That can leave one cell's modulus a fifth too high. The moduli are Voigt's averages, an upper bound. Neighbours are counted within 0.4 Å of the sum of their covalent radii but not across four-membered rings, and their means are over the atoms other than hydrogen. The mean bond length averages each kind of bond's median, and leaves out bonds to hydrogen. The formation energy is from the elements' crystals and molecules, whose runs had their own cutoff and k-meshes, with no correction. The electrons' responses are plain r²SCAN's. The spectrum is of independent electrons on a finer mesh, with the empty bands raised by HSE06's shift. The index is at 633 nm, from ε∞ in a finite field, with that spectrum's dispersion. A defect's absorption can pull a cell's index below √ε∞.", "check_against_measurements": {"summary": "Against measurements on deposited films, at their measured densities, this method's mean error, and its root-mean-square error in a change, were: Young's modulus 15% high and 31% (9 cases, and 4 with no value); index 31% high and 76% (10 cases, and 7 with no value); dielectric constant κ 4% low and 23% (13 cases, and 1 with no value). Over amorphous materials of all sorts, they were 1% high and 2% for 50 bond lengths, and 1% high and 13% for 53 coordination numbers. The index did no better than predicting no change. No formation energy or thermal conductivity was compared.", "properties": {"Young's modulus": {"bar": "missed, with an error in a change of 31%, against a bar of 22% and 143% for predicting no change", "least_change_taken_as_resolved": "37%"}, "dielectric constant κ": {"bar": "missed, with an error in a change of 23%, against a bar of 15% and 40% for predicting no change", "least_change_taken_as_resolved": "27%"}, "mean bond length": {"bar": "missed, with an error in a change of 2.7% among films, against a bar of 2% and 22% for predicting no change", "least_change_taken_as_resolved": "4%"}, "mean coordination number": {"bar": "missed, with an error in a change of 13% (15% among films), against a bar of 10% and 69% for predicting no change", "least_change_taken_as_resolved": "17%"}}, "failed": {"refractive index": "an error in a change of 76%, against a bar of 3.5% and 18% for predicting no change"}}, "atoms_in_the_cell": {"B": 56, "C": 28, "H": 56}, "density_g_per_cm3": 1.297, "youngs_modulus_gpa": 63.154, "mean_coordination": 4.81, "mean_bond_length_angstrom": 1.707, "formation_energy_ev_per_atom": 0.067, "pressure_gpa": -2.156, "bulk_modulus_gpa": 34.968, "shear_modulus_gpa": 26.336, "hse06_gap_between_levels_at_gamma_ev": 1.004, "failures": ["It gave no response to a field. Its ε∞ was very uneven or far too large, as a level in the gap can make it, and is left out."], "structure_from_the_learned_potential": {"cubic_cell_side_angstrom": 10.852, "positions_angstrom": {"B": [[3.021, 0.269, 2.119], [8.583, 8.063, 6.815], [0.333, 6.04, 2.428], [1.721, 8.203, 5.699], [10.821, 10.123, 3.696], [5.258, 10.017, 5.489], [4.662, 5.731, 0.878], [1.909, 0.13, 0.763], [5.159, 7.819, 9.826], [0.852, 7.433, 3.235], [3.3, 7.995, 4.898], [8.725, 6.137, 3.937], [0.667, 1.973, 2.838], [1.098, 5.627, 5.155], [8.701, 4.419, 6.156], [1.945, 1.613, 1.688], [9.332, 4.721, 4.647], [2.265, 9.524, 1.733], [3.581, 6.973, 9.32], [6.523, 7.618, 7.697], [5.762, 7.04, 0.436], [0.262, 0.799, 1.289], [0.902, 4.799, 3.482], [3.27, 2.02, 4.443], [2.245, 1.24, 3.398], [10.226, 0.738, 2.923], [3.071, 6.429, 1.322], [4.895, 8.608, 0.583], [6.471, 10.231, 2.358], [6.086, 4.72, 2.807], [10.259, 10.11, 2.04], [3.334, 5.675, 10.555], [3.579, 8.522, 10.184], [2.046, 6.005, 2.67], [3.464, 3.903, 4.668], [4.09, 8.38, 6.46], [3.23, 8.23, 1.084], [8.725, 2.627, 2.867], [3.217, 2.717, 5.912], [5.926, 0.382, 0.259], [0.781, 9.05, 2.596], [5.272, 4.121, 4.771], [4.881, 3.15, 1.372], [0.696, 9.783, 0.969], [1.848, 10.22, 3.643], [0.693, 0.798, 4.144], [10.555, 6.249, 4.134], [4.976, 6.056, 9.998], [2.463, 7.21, 10.686], [4.81, 0.197, 1.93], [2.292, 6.803, 4.28], [4.583, 7.292, 1.737], [8.208, 2.661, 8.161], [2.435, 5.109, 4.153], [4.551, 1.623, 0.939], [4.642, 1.844, 5.542]], "C": [[5.509, 0.643, 6.073], [8.61, 1.087, 3.001], [7.83, 6.762, 7.322], [7.401, 0.923, 0.63], [6.352, 8.5, 8.96], [3.849, 9.432, 5.277], [10.349, 4.26, 9.48], [4.84, 1.212, 10.292], [6.459, 4.845, 4.206], [2.481, 9.451, 4.88], [0.132, 3.427, 3.273], [4.605, 3.498, 6.006], [0.792, 7.211, 4.862], [5.558, 9.952, 1.082], [7.835, 0.201, 1.935], [0.817, 0.69, 8.232], [8.755, 9.815, 1.619], [8.627, 2.939, 6.701], [5.555, 7.808, 6.499], [7.806, 9.113, 5.91], [9.913, 8.502, 7.533], [6.343, 8.813, 5.551], [5.333, 4.46, 1.618], [2.761, 7.806, 6.84], [2.819, 6.702, 7.861], [7.622, 5.521, 6.411], [9.672, 3.573, 3.67], [7.632, 5.449, 4.872]], "H": [[1.002, 5.182, 6.252], [1.275, 1.579, 8.667], [7.227, 8.568, 9.605], [8.111, 0.72, 10.671], [7.315, 3.296, 8.65], [6.935, 6.955, 0.646], [10.494, 1.326, 0.415], [10.595, 7.682, 7.757], [5.484, 6.855, 5.95], [7.411, 2.01, 0.726], [8.33, 0.789, 4.017], [6.711, 5.032, 6.768], [4.86, 3.937, 6.968], [8.709, 1.77, 8.772], [3.198, 9.488, 9.598], [0.55, 1.101, 5.285], [8.388, 6.603, 2.899], [3.316, 5.833, 7.401], [9.567, 8.877, 8.512], [9.453, 2.331, 6.336], [6.574, 0.874, 5.991], [5.622, 5.299, 9.326], [10.522, 5.922, 1.452], [10.457, 9.319, 7.061], [8.413, 8.943, 2.189], [0.276, 0.158, 9.013], [2.315, 2.596, 1.102], [8.372, 9.293, 4.988], [5.549, 0.416, 2.952], [9.267, 4.418, 9.54], [4.375, 3.811, 3.764], [4.064, 0.59, 9.852], [8.256, 3.201, 1.921], [2.797, 4.648, 10.25], [0.136, 0.985, 7.434], [10.657, 3.586, 10.278], [8.645, 9.532, 0.571], [7.733, 2.61, 6.121], [6.351, 8.304, 4.587], [2.349, 2.74, 6.711], [1.591, 0.04, 7.82], [5.141, 2.025, 9.638], [4.584, 1.815, 4.219], [1.818, 6.351, 8.117], [7.894, 10.063, 6.457], [2.247, 0.268, 10.495], [8.333, 6.402, 8.222], [6.533, 9.452, 3.24], [5.33, 0.55, 7.157], [0.359, 9.252, 10.812], [4.97, 7.382, 2.869], [10.634, 3.843, 8.513], [6.046, 9.511, 8.678], [10.843, 5.224, 9.606], [10.255, 9.605, 4.599], [1.289, 7.259, 10.475]]}}, "structure_relaxed_by_dft": {"cubic_cell_side_angstrom": 10.852, "positions_angstrom": {"B": [[2.874, 0.22, 2.029], [8.609, 8.062, 6.838], [0.318, 6.02, 2.439], [1.607, 7.888, 5.926], [0.007, 10.119, 3.775], [5.464, 9.994, 5.127], [4.712, 5.786, 0.903], [1.736, 0.067, 0.7], [5.219, 7.899, 9.847], [0.815, 7.423, 3.297], [3.09, 8.038, 5.004], [8.761, 6.289, 4.09], [0.593, 1.946, 2.771], [1.167, 5.533, 5.163], [8.569, 4.403, 6.138], [1.818, 1.578, 1.569], [9.271, 4.713, 4.562], [2.153, 9.491, 1.707], [3.693, 6.988, 9.322], [6.538, 7.677, 7.701], [5.796, 7.117, 0.526], [0.101, 0.714, 1.296], [0.897, 4.71, 3.445], [3.299, 1.997, 4.33], [2.227, 1.264, 3.273], [10.18, 0.695, 2.975], [3.084, 6.44, 1.308], [4.905, 8.656, 0.621], [6.177, 10.494, 2.593], [6.198, 4.661, 2.764], [10.144, 10.024, 2.15], [3.434, 5.703, 10.547], [3.592, 8.542, 10.171], [2.058, 5.949, 2.631], [3.544, 3.942, 4.655], [4.095, 8.502, 6.476], [3.14, 8.243, 1.07], [8.542, 2.585, 2.961], [3.264, 2.676, 5.823], [5.86, 0.349, 0.246], [0.708, 9.01, 2.634], [5.347, 4.079, 4.749], [4.915, 3.275, 1.084], [0.535, 9.708, 0.983], [1.879, 10.237, 3.509], [0.728, 0.807, 4.128], [10.547, 6.135, 4.148], [5.097, 6.138, 10.067], [2.509, 7.206, 10.625], [4.699, 0.471, 1.742], [2.297, 6.745, 4.297], [4.575, 7.316, 1.797], [8.299, 2.745, 8.204], [2.444, 5.07, 4.109], [4.591, 1.768, 0.581], [4.685, 1.768, 5.4]], "C": [[5.665, 0.601, 5.788], [8.544, 1.053, 3.095], [7.822, 6.785, 7.36], [7.364, 0.657, 0.703], [6.394, 8.579, 8.957], [3.958, 9.487, 5.192], [10.463, 4.41, 9.499], [4.921, 1.068, 10.079], [6.545, 4.803, 4.175], [2.738, 9.512, 4.599], [0.085, 3.397, 3.197], [4.657, 3.423, 5.952], [0.746, 7.113, 4.913], [5.332, 9.966, 1.342], [7.698, 0.09, 2.135], [0.77, 0.781, 8.203], [8.581, 9.654, 1.99], [8.552, 2.934, 6.684], [5.551, 7.905, 6.519], [7.865, 9.037, 5.841], [9.912, 8.506, 7.578], [6.408, 8.724, 5.448], [5.383, 4.487, 1.602], [2.791, 7.841, 6.905], [3.076, 6.643, 7.819], [7.581, 5.547, 6.448], [9.58, 3.558, 3.579], [7.687, 5.408, 4.881]], "H": [[1.065, 5.081, 6.257], [1.161, 1.689, 8.664], [7.295, 8.668, 9.576], [8.12, 0.363, 10.814], [7.406, 3.359, 8.722], [6.964, 7.07, 0.779], [10.289, 1.242, 0.455], [10.58, 7.674, 7.837], [5.351, 6.909, 6.059], [7.399, 1.765, 0.682], [8.365, 0.759, 4.143], [6.619, 5.107, 6.739], [4.887, 3.804, 6.947], [8.897, 1.941, 8.852], [3.188, 9.494, 9.583], [0.651, 1.167, 5.26], [8.437, 7.137, 3.331], [3.797, 5.978, 7.317], [9.588, 8.908, 8.554], [9.302, 2.283, 6.224], [6.704, 0.919, 5.624], [5.809, 5.402, 9.44], [10.489, 5.955, 1.47], [10.478, 9.309, 7.094], [8.328, 8.967, 2.809], [0.212, 0.217, 8.949], [2.239, 2.515, 0.939], [8.468, 9.219, 4.941], [5.51, 0.857, 2.72], [9.38, 4.526, 9.599], [4.482, 3.789, 3.75], [4.115, 0.364, 9.822], [7.845, 3.153, 2.141], [2.926, 4.661, 10.237], [0.117, 1.042, 7.37], [10.817, 3.686, 10.234], [8.333, 9.115, 1.068], [7.565, 2.647, 6.255], [6.438, 8.098, 4.547], [2.402, 2.683, 6.633], [1.599, 0.169, 7.838], [5.281, 1.655, 9.236], [4.58, 1.773, 4.063], [2.174, 6.046, 7.983], [7.939, 10.01, 6.368], [2.078, 0.188, 10.427], [8.327, 6.41, 8.258], [5.912, 10.014, 3.7], [5.598, 0.44, 6.88], [0.17, 9.108, 0.021], [4.905, 7.421, 2.941], [10.722, 4.057, 8.498], [6.065, 9.585, 8.66], [0.087, 5.375, 9.678], [10.38, 9.641, 4.754], [1.349, 7.245, 10.356]]}}, "run_times": ["melt and quenches on learned NEPs in LAMMPS, and an anneal on PET-MAD-S 1.6, 6 runs (140 atoms): 6,742 to 9,539 s each on 4 vCPUs (AMD EPYC).", "r²SCAN+rVV10 relaxation in VASP, 5 runs (140 atoms): 1,078 to 2,784 s each on 16 vCPUs (AMD EPYC, Intel Xeon).", "r²SCAN response to a field in VASP, 4 runs (140 atoms): 802 to 2,466 s each on 16 vCPUs (AMD EPYC, Intel Xeon).", "r²SCAN+rVV10 force constants in VASP, with no result: 543 s on 16 vCPUs (AMD EPYC).", "r²SCAN+rVV10 elastic constants in VASP, 5 runs (140 atoms): 840 to 2,565 s each on 16 vCPUs (AMD EPYC, Intel Xeon).", "HSE06 levels in VASP, 4 runs (140 atoms): 80 to 612 s each on 16 vCPUs (AMD EPYC).", "r²SCAN optical spectrum in VASP, 4 runs (140 atoms): 316 to 710 s each on 16 vCPUs (AMD EPYC, Intel Xeon).", "r²SCAN+rVV10 force constants in VASP, 3 runs (140 atoms): 940 to 1,123 s each on 16 vCPUs (AMD EPYC).", "a step, with no result: 8,116 s on 16 vCPUs (AMD EPYC)."]}